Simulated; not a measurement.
{"formula": "K2CuGa3Se6", "space_group": "C2/c", "property": "a calculation that gave no result", "of": "relaxed structure and ground state", "method": {"name": "SCAN", "program": "VASP 6.6.1", "in_general": "The crystal is relaxed with density functional theory in VASP, a plane-wave PAW code, using SCAN, a meta-GGA functional, with spin. DFT starts from a learned potential's guess (PET-MAD or PET-OMat) where that lies near the starting structure, and from the starting structure too where the guess goes far. A few collinear magnetic orders are tried wherever a moment survives, and the relaxation keeps the starting symmetry unless such an order lowers it. All this is at 0 K, for perfectly ordered crystals, without zero-point energy, spin–orbit coupling, a Hubbard U or long-range dispersion forces. VASP gives the energies, forces and stresses, and our own optimiser moves the atoms and the cell, with the stress corrected for the finite cutoff."}, "notes": ["Its times may leave out other runs that it had begun."], "structure": {"relaxed_in": null, "starting_structure": "a measured one from the Crystallography Open Database", "before_relaxation": {"space_group": "C2/c", "cell": {"a": 11.031, "b": 11.05, "c": 20.808, "beta": 97.71}, "sites": [["K", "8f", 0.0847, 0.1906, 0.0797], ["K", "8f", 0.1667, 0.4371, 0.4196], ["Cu", "8f", 0.2499, 0.3129, 0.2504], ["Ga", "4e", 0, 0.0569, 0.25], ["Ga", "4e", 0, 0.5678, 0.25], ["Ga", "8f", 0.0323, 0.1871, 0.8809], ["Ga", "8f", 0.2174, 0.4381, 0.6202], ["Se", "8f", 0.0854, 0.302, 0.5499], ["Se", "8f", 0.101, 0.4343, 0.1808], ["Se", "8f", 0.1129, 0.0582, 0.6795], ["Se", "8f", 0.1355, 0.1903, 0.3184], ["Se", "8f", 0.1479, 0.3168, 0.8204], ["Se", "8f", 0.1862, 0.0725, 0.9505]]}}, "notes_on_the_results": {"notes": ["It was stopped before it finished."]}, "run_times": {"this_calculation": ["The learned potential PET-MAD, first guess at the structure, which DFT may not use (48 atoms): 14 s on 4 vCPUs (AMD EPYC).", "VASP, SCAN single point (48 atoms, 9 k-points, spin-polarised, light settings): 4.8 h on 16 vCPUs (Intel Xeon).", "The learned potential PET-OMat, finite-difference Hessian to precondition DFT's relaxation (48 atoms): 13 s on 4 vCPUs (AMD EPYC).", "VASP, SCAN relaxation (48 atoms, 9 k-points, 15 steps): 6.5 h on 32 vCPUs (AMD EPYC).", "VASP, SCAN single point, unfinished (48 atoms, 18 k-points): 6.0 h on 16 vCPUs (AMD EPYC).", "Together these used 382 vCPU-hours."]}}